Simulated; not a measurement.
{"formula": "YIr2Al2", "space_group": "I4/mmm", "property": "plasma frequency and Fermi velocity", "method": {"name": "r²SCAN", "program": "The DFT code and BoltzTraP2 26.3.1", "known_error": "In our tests on 28 metals, its plasma frequencies missed the measured ones by 13% in the median and were mostly too high, most of all in the magnets Fe and FeSn, at 1.7 and 2.6 times the measured."}, "notes": ["BoltzTraP2 interpolated the bands from 525 irreducible k-points. The sums over the Fermi surface are at 300 K, without spin–orbit coupling. The plasma frequency is Drude's, unscreened. All electrons are taken to have one mean free path λ, which isn't calculated. Correlations that make electrons heavier are left out."], "values": {"plasma_frequency_eV": 5.42, "rms_fermi_velocity_1e5_m_per_s": 6.57, "resistivity_times_mean_free_path_1e-16_ohm_m2": 11.4, "lowest_plasma_frequency_eV": 4.97, "highest_plasma_frequency_eV": 5.63, "resistivity_times_mean_free_path_along_best_axis_1e-16_ohm_m2": 10.6, "resistivity_times_mean_free_path_along_worst_axis_1e-16_ohm_m2": 13.5}, "structure": {"cell": {"a": 3.935, "c": 11.511}, "sites": [["Y", "2a", 0, 0, 0], ["Ir", "4e", 0, 0, 0.3856], ["Al", "4d", 0, 0.5, 0.25]], "relaxed_in": "r²SCAN", "starting_structure": "a calculated one from the Open Quantum Materials Database"}, "ground_state": {"method": "r²SCAN", "program": "dft", "energy_above_hull_meV_per_atom": 72, "magnetic_order": "none"}, "notes_on_the_results": {"notes": ["The plasma frequency is 5.63 eV in the ab plane and 4.97 along c, with a root mean square of 5.42. On their own k-mesh, these sums have 0.46 states per eV and atom at the Fermi level.", "The resistivity times λ is 10.6 × 10⁻¹⁶ Ω m² in the ab plane and 13.5 along c, with a harmonic mean of 11.4."]}, "run_times": {"this_property": ["r²SCAN single point with band energies, 4 runs (5 atoms, 512 k-points): from 10 s (bands at 87 k-points) to 15 s (bands at 320 k-points) on 4 vCPUs (Intel Xeon), summing to 50 s.", "r²SCAN single point with band energies (5 atoms, 512 k-points, bands at 525 k-points): 9 s on 16 vCPUs (Intel Xeon).", "BoltzTraP2, band interpolation and Boltzmann transport, 3 runs (5 atoms, 5 bands): from 13 s (87 irreducible k-points) to 15 s (525 irreducible k-points) on 4 vCPUs (AMD EPYC), summing to 42 s.", "Together these used 8.5 vCPU-minutes."]}}